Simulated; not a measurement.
{"formula": "CePd6Bi", "space_group": "P4/mmm", "property": "electric field gradients and quadrupole couplings", "method": {"name": "r²SCAN", "program": "our DFT code", "known_error": "In our tests on 74 crystals, 83 quadrupole couplings of various elements lay typically 10% from the measured ones, and within 25% four times in five, though small ones can be far off."}, "notes": ["The gradients are for atoms at rest. Vzz is the tensor's principal value of largest size. A coupling is the size of eQVzz/h, for the isotope's tabulated quadrupole moment Q (Stone, IAEA, INDC(NDS)-0833, 2021, and for Bi arXiv:2503.19488). A site's number counts its element's sites in the structure's order. The gradients are calculated with harder PAW data than usual, which can change the gradients at elements other than Bi by about a tenth.", "Spin–orbit coupling is left out, which can move the gradients at and beside Ce and Bi. In our tests it moved some heavy elements' by next to nothing, and Bi's in Bi₂Se₃ by over half.", "The remaining notes are on the crystal's structure and ground state.", "r²SCAN leaves the 4f electron of trivalent Ce at the Fermi level, which can make an insulator a metal. A partly filled 4f shell has several states in r²SCAN, and a calculation can end in one that is up to 0.1 eV per atom above the lowest."], "caution": "Some of these results are doubtful; see the notes after them.", "structure": {"cell": {"a": 4.128, "c": 8.184}, "sites": [["Ce", "1a", 0, 0, 0], ["Pd", "1c", 0.5, 0.5, 0], ["Pd", "1d", 0.5, 0.5, 0.5], ["Pd", "4i", 0, 0.5, 0.2458], ["Bi", "1b", 0, 0, 0.5]], "relaxed_in": "r²SCAN", "starting_structure": "a calculated one from the Alexandria database"}, "values": {"sites": {"Ce": {"Vzz_1e21_V_per_m2": null}, "Pd1": {"Vzz_1e21_V_per_m2": -12.2, "asymmetry": 0.0, "isotope": "105Pd", "quadrupole_coupling_size_MHz": 195, "highest_NQR_line_MHz": 58.6}, "Pd2": {"Vzz_1e21_V_per_m2": -7.2, "asymmetry": 0.0, "isotope": "105Pd", "quadrupole_coupling_size_MHz": 115, "highest_NQR_line_MHz": 34.5}, "Pd3": {"Vzz_1e21_V_per_m2": -11.0, "asymmetry": 0.09, "isotope": "105Pd", "quadrupole_coupling_size_MHz": 175, "highest_NQR_line_MHz": 52.4}, "Bi": {"Vzz_1e21_V_per_m2": 11.3, "asymmetry": 0.0, "Vzz_axis": "along c", "isotope": "209Bi", "quadrupole_coupling_size_MHz": 115, "highest_NQR_line_MHz": 19.2}}}, "ground_state": {"method": "r²SCAN", "program": "our DFT code", "energy_above_hull_meV_per_atom": 21, "magnetic_order": "none"}, "notes_on_the_results": {"notes": ["In 10²¹ V/m², Vzz comes out as +2.12 (asymmetry 0.00) at Ce. That isn't given as a value, since the f shell may be partly filled, and this calculation can't be relied on for which of its orbitals are filled.", "By Löwdin's projections, Bi's p orbital along the axis of Vzz holds 1.01 electrons, and the two across it 1.06 each on average. These counts move charge from anions to cations, so they compare only between sites with like neighbours, and to about 0.03 electron. In our tests an imbalance of under 0.2 electron followed the gradient poorly.", "The gradient at Pd1, Pd2 and Pd3 is what is left of large parts that cancel. In our repeats of gradients over 0.3 × 10²¹ V/m² that passed our other checks, our DFT code's and VASP's sizes differed by over a quarter at 3 of 36 sites of Pd and 12 of 55 of Pt.", "At Pd1, Pd2 and Pd3, a coarser mesh of k-points may change the gradient by up to a quarter, or by 0.04 × 10²¹ V/m² where it is small.", "The remaining notes are on the crystal's structure and ground state.", "The crystal lies 21 meV per atom above another structure of this formula, one from our own calculations in space group I4/mmm.", "Spin–orbit coupling takes the ground state's density of states at the Fermi level from 0.48 to 0.61 per eV per atom."]}, "run_times": {"this_property": ["Our DFT code, r²SCAN single point with electric field gradients (8 atoms, 2,744 k-points, 800 eV cutoff): 2.1 min on 16 vCPUs (Intel Xeon).", "Our DFT code, r²SCAN single point with electric field gradients (8 atoms, 1,280 k-points, 800 eV cutoff): 3.4 min on 4 vCPUs (Intel Xeon).", "Our DFT code, r²SCAN single point (8 atoms, 600 k-points): 72 s on 4 vCPUs (Intel Xeon).", "Together these used 51 vCPU-minutes."]}}